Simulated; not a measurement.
{"formula": "Ca2GeB2O7", "space_group": "P-42_1m", "property": "band gap under pressure", "method": {"name": "r²SCAN, from cells of slightly less and more volume with the shape and atoms relaxed, at 0 K", "program": "dft", "known_error": "In our tests of r²SCAN on nine mostly stiff crystals without moments, the gap's dE/d ln V was on average 1.0 eV from the measured one and its dE/dP 7 meV per GPa, though a soft crystal's error per GPa can be many times that."}, "notes": ["The remaining notes are on the crystal's structure and ground state.", "The gap in r²SCAN is typically 20 to 30% too narrow, by our tests."], "structure": {"cell": {"a": 7.247, "c": 4.814}, "sites": [["Ca", "4e", 0.1595, 0.6595, 0.4907], ["Ge", "2a", 0, 0, 0], ["B", "4e", 0.3687, 0.8687, 0.0459], ["O", "2c", 0, 0.5, 0.838], ["O", "4e", 0.355, 0.855, 0.76], ["O", "8f", 0.0792, 0.1851, 0.7978]], "relaxed_in": "r²SCAN", "starting_structure": "a guess, made by putting other elements into another crystal's structure, and relaxing or resizing it with learned potentials"}, "values": {"gap_slope_with_pressure_meV_per_GPa": 58.4, "gap_slope_with_log_volume_eV": -8.39, "least_direct_gap_slope_with_log_volume_eV": -8.62, "hydrostatic_bulk_modulus_GPa": 144}, "ground_state": {"method": "r²SCAN", "program": "dft", "energy_above_hull_meV_per_atom": 0, "band_gap_eV": 5.28, "magnetic_order": "none"}, "notes_on_the_results": {"notes": ["With 2% less and more volume (steps of 0.02 in ln V), and the shape and atoms relaxed, the pressure changes by +2.99 and −2.75 GPa, which is a bulk modulus of 144 GPa. Each 1% of volume changes a by 0.29% and c by 0.42%.", "The r²SCAN gap changes by +170 meV when squeezed and by −166 meV when stretched, so dE/d ln V is −8.39 eV and dE/dP is 58.4 meV per GPa.", "The least direct gap changes by +174 meV when squeezed and by −171 meV when stretched, so its dE/d ln V is −8.62 eV and its dE/dP is 60.1 meV per GPa."]}, "run_times": {"this_property": ["r²SCAN relaxation in a fixed cell, 5 runs (24 atoms, 144 k-points): from 12 s (1 step) to 31 s (5 steps) on 16 vCPUs (AMD EPYC), summing to 1.7 min.", "r²SCAN single point with band energies, 2 runs (24 atoms, 48 k-points, bands at 31 k-points): 24 s each on 4 vCPUs (AMD EPYC).", "r²SCAN single point with band energies (24 atoms, 48 k-points, bands at 31 k-points): 11 s on 16 vCPUs (AMD EPYC).", "Together these used 33 vCPU-minutes."]}}